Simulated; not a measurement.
{"formula": "CaY2Sc", "space_group": "R3m", "property": "optical response and colour of a metal", "method": {"name": "r²SCAN", "program": "dft", "known_error": "In our tests on 21 metals, its reflectance near 633 nm missed the measured one by 4 percentage points in the median, but by 19 to 28 in copper, TiN and AuAl₂, and in an earlier test by 38 in VN."}, "notes": ["The spectrum is that of independent particles, without local fields or spin–orbit coupling. The free electrons' damping isn't calculated, but taken as 0.1 eV. The transitions between bands are smeared by 0.1 eV, and their lifetimes, which would smooth peaks and dips, are left out.", "A reflectance is a flat surface's at normal incidence, and the colour is that of its mirror reflection in daylight. They and ε are means over polarisations. The film is free-standing and has that mean ε, and the sunlight is AM1.5G. The sphere is far smaller than the wavelength, and a value for a range is a mean over photon energy.", "These are the figures of the magnetic order that is given, and can change much with that order. The plasma energy and colour can be far off if the moments are false.", "The lowest plasmon is taken as the first energy at which ε₁ rises through zero with an ε₂ under 2, or under 5 if that zero is sharp. The strongest peak of energy loss can lie far higher. Over 8 eV ε₁ often grazes zero, so the plasmon can be many eV wide, and another zero could have counted. Its energy hasn't been tested against measurement.", "The remaining notes are on the crystal's structure and ground state.", "r²SCAN can give a metal moments that are too large, or that the real one lacks, and can choose the wrong order."], "structure": {"cell": {"a": 3.579, "c": 35.693}, "sites": [["Ca", "3a", 0, 0, 0], ["Y", "3a", 0, 0, 0.2442], ["Y", "3a", 0, 0, 0.4255], ["Sc", "3a", 0, 0, 0.835]], "relaxed_in": "r²SCAN", "starting_structure": "a calculated one from the Alexandria database"}, "values": {"unscreened_plasma_energy_of_free_electrons_eV": 1.91, "least_unscreened_plasma_energy_over_polarisations_eV": 1.86, "polarisation_of_plasmon_and_onset": "none, as they are those of the mean ε", "lowest_plasmon_eV": 11.31, "interband_onset_eV": null, "reflectance_percent": {"450 nm": 54, "550 nm": 56, "633 nm": 57, "650 nm": 57}, "permittivity_at_633_nm": {"ε1": -5.1, "ε2": 17}, "interband_ε2": {"0.5 eV": 51, "0.75 eV": 45, "1 eV": 31, "1.25 eV": 25, "1.5 eV": 21, "2 eV": 16, "3 eV": 7.2, "5 eV": 3.3}, "plasmonic_quality_−ε1/ε2_at_633_nm": 0.3, "colour_CIELAB": {"L*": 80, "a*": 0, "b*": 2, "C*": 2}, "sunlight_absorbed_by_an_opaque_piece_percent": 43, "daylight_through_a_10_nm_film_percent": 32, "width_of_hyperbolic_range_eV": 0.0, "absorption_of_a_small_sphere_in_water_um2_per_um3": {"400 to 700 nm": 26, "700 to 1350 nm": 6.2}, "mean_interband_ε2_from_800_to_2500_nm": 34}, "ground_state": {"method": "r²SCAN", "program": "dft", "energy_above_hull_meV_per_atom": 109, "magnetic_order": "ferrimagnetic", "kind_of_order_is_decided_in_this_method": false}, "notes_on_the_results": {"notes": ["The mean ε₁ first rises through zero at 0.22 eV, but with an ε₂ of 80 that is too damped to count as a plasmon. The lowest zero that is sharp, or has little loss, is the plasmon at 11.31 eV. By axis, the lowest plasmons are: none under 8 eV (a zero at 0.26 eV is too damped) across c and 6.89 eV (a zero at 0.19 eV is too damped) along c.", "Up to 8 eV, the mean ε₂ of the transitions between bands has local peaks of 3.9 at 5.2 eV and 4.4 at 6.7 eV. It is already over 1 at 0.3 eV, the lowest energy that is looked at, so no onset is given. A clear window, in which it stays under 1 just above the plasmon, is looked for only where the plasmon lies under 5 eV.", "At 633 nm, depending on the polarisation, it reflects 60% across c and 52% along c, a contrast of 8 points.", "Between 0.5 and 5 eV, a small sphere of it in water absorbs with its most prominent peak at 4.16 eV, where its cross-section for each volume is 103 μm² per μm³ and ε is −2.1 + 3.7i for the polarisation that absorbs most. The sphere's plasmon needs ε₁ near −3.5 and a small ε₂.", "From 0.77 eV to 1.53 eV, ε₁ is negative for one polarisation and positive for another, and that is the widest of several such stretches. But to count as hyperbolic it has to be larger in size than ε₂ in both, and no such range is 0.05 eV wide. Within that stretch it comes nearest at 1.24 eV, where ε is 3.1 + 25i across c and −11 + 27i along c."]}, "run_times": {"this_property": ["r²SCAN single point with independent-particle optics (4 atoms, 2,048 k-points, 78 bands, k·p interpolation between the k-points, spin-polarised): 55 s on 16 vCPUs (AMD EPYC)."]}}